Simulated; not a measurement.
{"formula": "LuPaO4", "space_group": "P4/mmm", "property": "effective masses", "method": {"name": "r²SCAN without spin–orbit coupling or phonons, as the bare bands' conductivity masses, averaged over each edge's carriers at 300 K", "program": "The DFT code and BoltzTraP2 26.3.1", "known_error": "We have no test on f bands, whose masses depend strongly on the functional."}, "notes": ["A carrier's mass is the harmonic mean over directions.", "The distance to the next band is the least at one k-point, among the states within 0.1 eV of the edge.", "r²SCAN puts lutetium's filled 4f level too high, so it may form the valence top here or mix into it, where a real crystal's doesn't.", "In reality an actinide's 5f bands are much changed by spin–orbit coupling and by correlation, which are left out, so the figures for any edge that is made of them are only a rough guide.", "The remaining notes are on the crystal's structure and ground state.", "Few compounds of Pa have been made, so a missing competing phase is likelier than usual.", "Where empty 5f levels set the gap, that in r²SCAN can be far narrower than a hybrid functional's, and we haven't tested it against measurement.", "With spin–orbit coupling a gap in r²SCAN is usually too narrow, so it needn't be nearer the real one than the gap without."], "structure": {"cell": {"a": 3.768, "c": 5.298}, "sites": [["Lu", "1a", 0, 0, 0], ["Pa", "1d", 0.5, 0.5, 0.5], ["O", "4i", 0, 0.5, 0.2556]], "relaxed_in": "r²SCAN", "starting_structure": "a calculated one from the Materials Project"}, "values": {"electron_mass_mₑ": 1.6, "electron_masses_by_direction_mₑ": {"in the ab plane": 1.7, "along c": 1.3}, "electron_density_of_states_mass_mₑ": 1.6, "effective_density_of_conduction_states_at_300_K_per_cm3": 4.9e+19, "conduction_bottom_at": "A", "distance_to_the_next_conduction_band_eV": 0.4, "hole_mass_mₑ": 1.0, "hole_masses_by_direction_mₑ": {"in the ab plane": 0.75, "along c": 3.3}, "hole_density_of_states_mass_mₑ": 1.2, "effective_density_of_valence_states_at_300_K_per_cm3": 3.2e+19, "valence_top_at": "M", "distance_to_the_next_valence_band_eV": 1.01}, "ground_state": {"method": "r²SCAN", "program": "dft", "energy_above_hull_meV_per_atom": 0, "magnetic_order": "none"}, "run_times": {"this_property": ["r²SCAN single point with band energies, 5 runs (6 atoms, 108 k-points): from 6 s (bands at 118 k-points) to 9 s (bands at 320 k-points) on 4 vCPUs (AMD EPYC), summing to 40 s.", "BoltzTraP2, band interpolation and Boltzmann transport (6 atoms, 3 bands, 346 irreducible k-points): 7 s on 4 vCPUs (AMD EPYC).", "Together these used 3.1 vCPU-minutes."]}}